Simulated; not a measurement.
{"material": "A free film of non-polar orthorhombic (Pbcn) Hf0.5Zr0.5O2 with (101) faces, 3 layers of cations thick, at its crystal's own lattice, bare", "series": ["A free film of non-polar orthorhombic (Pbcn) Hf0.5Zr0.5O2 with (101) faces, at its crystal's own lattice, bare. What changes is the thickness.", "A free film of Hf0.5Zr0.5O2 with faces that come from the fluorite cube's {110}, 3 layers of cations thick, at its crystal's own lattice, bare. What changes is the phase and its face.", "A free film of a compound in the phase non-polar orthorhombic (Pbcn) with (101) faces, 3 layers of cations thick, at its crystal's own lattice, bare. What changes is the compound."], "method": "Plane-wave PAW DFT in VASP 6.6.1, with static nuclei and a 600 eV cutoff, on a neutral periodic film of Zr3Hf3O12 with 14 Å of vacuum and a dipole correction. It was cut from the crystal's r²SCAN+rVV10 structure (indexed on a cell of 4.949, 5.694 and 5.209 Å at 90.0°, 90.0° and 90.0°), with a face of 5.694 × 7.185 Å at 90.0°. Hf and Zr fill alternate planes, which cross the film. Energies are on a 2×1 k-mesh that is shifted off Γ. Levels are on a 2×2 one with Γ, which can miss a band's edge, and so are HSE06's energies, as differences from r²SCAN+rVV10's. One-shot HSE06 is HSE06's energy and levels on r²SCAN+rVV10's orbitals, without self-consistency. There is no vibrational energy, substrate or electrode. The learned potential PET-MAD, with an electrostatic term of ours, relaxed 852 arrangements of a face on 3 cuts of the crystal, with the inside held, and then 78 whole films. It also relaxed 16 starts made from the forms that like films take at another thickness or strain, in a smaller cell or in a like compound, or from its own with Hf and Zr exchanged. With steps from PET-MAD, r²SCAN+rVV10 relaxed 9 structures, and this is the lowest. The others ended +0.01, +0.01, +2.54, +2.77, +2.77, +2.77, +3.79 and +3.79 eV from it. No larger cell was searched, and no other phase unless this film or a like one fell into it. Every atom was free, with no symmetry. The other functionals' values are single points on that structure and on its crystal's. By our own marks, a film keeps its phase if at most a twentieth of its middle layers' bonds break, as few are new, and as vectors they lie within 0.35 Å of the crystal's on average. A bond that moves by over 1.2 Å counts as broken.", "known_errors": ["r²SCAN+rVV10's bare surface energies, as means over Wulff shapes, against 17 measured on oxides, nearly all by calorimetry on powders: 28% off on average (our mark is 25%), and 7 are too large in size; the changes between them are 79% off (mark 50%), and 37 of 49 go the right way. This missed our marks. The measurements disagree too: monoclinic ZrO2 has 3.45 J/m² by its heat of solution (Radha et al., 2009), and 1.93 by that of adsorbing water (Drazin and Castro, 2015).", "r²SCAN+rVV10's shifts of the outer atoms, against 18 from diffraction on TiO2, Al2O3, MgO and ZnO: 64% off on average (our mark is 40%), and 12 are too large in size; 16 of 18 have the right sign. This missed our marks.", "The crystals' ionisation energies in HSE06, one-shot or self-consistent, against 9 from photoemission on oxides and GaN: 7% off on average (our mark is 10%), and 3 are too large in size; the changes between them are 71% off (mark 50%), and 24 of 27 go the right way. This missed our marks.", "A search with twice the effort, from another seed, found a lower form, by over 0.02 J/m², in 0 of 40 bare films that keep their phase. The largest gain was 0.00 J/m², or 0% of their mean surface energy.", "The records give the forms so found, but a film with no such start may have missed as much.", "In PBEsol, Quantum ESPRESSO's energies for each area differ from VASP's by 1.1% on average, in 82 of our bare films.", "On average over the 306 of our bare Hf0.5Zr0.5O2 films that had both, one-shot HSE06 differs from self-consistent HSE06 by 0.2% in the energy for each area, +0.05 eV (+0.6%) in the ionisation energy and +0.13 eV (+2.4%) in the gap."], "doubts": ["Some of these results are doubtful; see the notes after them."], "thickness_at_the_crystal's_density_nm": 0.54, "r²SCAN+rVV10_phase": "Of the 18 bonds that its middle has as cut, it has broken 7, and it has made 2 new. As vectors they lie 1.00 Å from the crystal's. The coordination there is 5.5. So it has left its phase, as it was cut.", "energies": {"about": "The film's energy over that of its crystal, for the area of its two faces, so it's their mean.", "excess_energy_J_per_m2": {"r²SCAN+rVV10": 1.506, "r²SCAN": 1.305, "PBEsol": 1.196, "LDA": 1.417, "one-shot HSE06": 1.197, "HSE06": 1.194, "spread_as_percent_of_the_main_value": 21}, "the_compound's_usual_phase": "monoclinic (P2₁/c)", "the_film's_energy_over_that_phase's_crystal_meV_per_cation": {"r²SCAN+rVV10": 1413.8, "r²SCAN": 1218.0, "PBEsol": 1163.8, "LDA": 1400.6, "one-shot HSE06": 1101.3, "HSE06": 1100.8}, "its_own_crystal's_part_of_that_meV_per_cation": {"r²SCAN+rVV10": 131.9, "r²SCAN": 107.4, "PBEsol": 146.2, "LDA": 194.4, "one-shot HSE06": 82.2, "HSE06": 84.1}}, "r²SCAN+rVV10_stress": {"about": "The film's stress beyond its crystal's, as the mean of its two faces. It's positive where a face would shrink, and x is along the cell's first axis.", "excess_stress_N_per_m": {"xx": 1.29, "yy": 5.43, "xy": -0.07}}, "levels_eV": {"the_top's_vacuum_over_the_bottom's": {"r²SCAN+rVV10": -0.03, "r²SCAN": -0.03, "PBEsol": -0.06, "LDA": -0.06, "HSE06": 0.0}, "about_the_edges": "Against the vacuum beside each face. The film's own edges are its last filled and first empty levels, wherever in the film they lie.", "the_film's_own_edges": {"r²SCAN+rVV10": {"top": {"ionisation_energy": 6.98, "electron_affinity": 2.63}, "bottom": {"ionisation_energy": 7.01, "electron_affinity": 2.66}, "gap": 4.35}, "one-shot HSE06": {"top": {"ionisation_energy": 7.73, "electron_affinity": 2.2}, "bottom": {"ionisation_energy": 7.76, "electron_affinity": 2.23}, "gap": 5.53}, "HSE06": {"top": {"ionisation_energy": 7.71, "electron_affinity": 2.29}, "bottom": {"ionisation_energy": 7.7, "electron_affinity": 2.29}, "gap": 5.42}}}, "r²SCAN+rVV10_structure": {"about": "Coordinations are Hoppe's effective ones, with their weighted bond lengths. An anion's charge is Bader's, with its hydrogens'. A face's anions are those down to 1.2 Å under its outer layer of cations.", "space_group_within_0.05_A": "P1", "its_cut_leaves_two_like_faces": true, "the_crystal": {"coordination": 5.8, "bond_A": 2.089, "bader_charge_e": 2.68, "anions": ["8 O on 3 cations at 2.10 Å, -1.34 e"]}, "layers_of_cations_from_the_top": {"coordination": [4.1, 5.5, 5.4], "bond_A": [2.0, 2.098, 2.111], "bader_charge_e": [2.58, 2.63, 2.62]}, "spacings_between_them_A": [2.204, 1.157], "their_changes_from_the_crystal's_percent": [22.9, -35.5], "each_face's_anions_and_any_foreign_ones_inside": {"top": ["4 O on 2 cations at 1.98 Å, -1.26 e"], "bottom": ["1 O on 2 cations at 2.08 Å, -1.33 e", "4 O on 3 cations at 2.13 Å, -1.32 e"]}, "cell_A": [[5.694, 0.0, 0.0], [0.0, 7.185, 0.0], [0.0, 0.0, 19.0]], "fractional_positions": {"O": "0.7284 0.8812 0.6324; 0.6744 0.3910 0.6136; 0.1276 0.1826 0.5752; 0.3248 0.7412 0.5490; 0.6240 0.0777 0.5031; 0.8458 0.7163 0.4945; 0.4930 0.4603 0.4763; 0.0673 0.4160 0.4465; 0.1267 0.9934 0.4395; 0.5117 0.7539 0.3936; 0.7115 0.2108 0.3746; 0.9569 0.7115 0.3676", "Zr": "0.7915 0.1339 0.5944; 0.2895 0.2103 0.4866; 0.7525 0.4899 0.4042", "Hf": "0.6366 0.6567 0.5757; 0.2191 0.6898 0.4515; 0.7762 0.9468 0.4121"}}, "notes_on_the_results": {"doubts": ["This film has left the phase that it was cut from, so its values are those of what it became, and its energy for each area isn't that phase's surface energy. "]}, "run_times": ["a crystal's r²SCAN+rVV10 relaxation in VASP, with steps from PET-MAD, 5 runs (12 to 24 atoms): 246 to 776 s each on 16 vCPUs (AMD EPYC, Intel Xeon).", "a search of the faces with the learned potential PET-MAD, 3 runs (18 atoms): 142 to 249 s each on 16 vCPUs (AMD EPYC, Intel Xeon).", "a film's r²SCAN+rVV10 relaxation in VASP, with steps from PET-MAD, 12 runs (18 atoms): 266 to 2,172 s each on 8 vCPUs (AMD EPYC, Intel Xeon).", "relaxations with the learned potential PET-MAD, 3 runs (18 atoms): 37 to 45 s each on 8 vCPUs (AMD EPYC, Intel Xeon).", "a film's single points in VASP, in r²SCAN+rVV10, r²SCAN, PBEsol and the LDA, with Bader's charges by critic2 (18 atoms): 303 s on 8 vCPUs (Intel Xeon).", "a film's one-shot HSE06 single point in VASP, after one in r²SCAN+rVV10 (18 atoms): 166 s on 16 vCPUs (AMD EPYC).", "a film's HSE06 single point in VASP, after one in r²SCAN+rVV10 (18 atoms): 770 s on 16 vCPUs (AMD EPYC).", "a crystal's single points in VASP, in r²SCAN+rVV10, r²SCAN, PBEsol and the LDA, with Bader's charges by critic2 (12 atoms): 194 s on 8 vCPUs (Intel Xeon).", "a crystal's one-shot HSE06 single point in VASP, after one in r²SCAN+rVV10, 3 runs (12 atoms): 189 to 210 s each on 8 vCPUs (AMD EPYC, Intel Xeon).", "a crystal's HSE06 single point in VASP, after one in r²SCAN+rVV10, 3 runs (12 atoms): 631 to 1,028 s each on 32 vCPUs (AMD EPYC, Intel Xeon).", "a crystal's single points in VASP, in r²SCAN+rVV10, r²SCAN, PBEsol and the LDA, with Bader's charges by critic2, 2 runs (12 atoms): 199 to 322 s each on 16 vCPUs (AMD EPYC, Intel Xeon)."]}